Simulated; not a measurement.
{"formula": "Mg3CuGa3", "space_group": "C2/m", "property": "electric field gradients and quadrupole couplings", "method": {"name": "r²SCAN", "program": "dft", "known_error": "In our tests on 74 crystals, 83 quadrupole couplings of various elements lay typically 10% from the measured ones, and within 25% four times in five, though small ones can be far off."}, "notes": ["The gradients are for atoms at rest. Vzz is the tensor's principal value of largest size. A coupling is the size of eQVzz/h, for the isotope's tabulated quadrupole moment Q (Stone, IAEA, INDC(NDS)-0833, 2021). A site's number counts its element's sites in the structure's order."], "caution": "Some of these results are doubtful; see the notes after them.", "structure": {"cell": {"a": 9.688, "b": 4.141, "c": 13.389, "beta": 108.23}, "sites": [["Mg", "4i", 0.0284, 0, 0.3831], ["Mg", "4i", 0.1032, 0, 0.9196], ["Mg", "4i", 0.2378, 0, 0.2313], ["Cu", "4i", 0.2602, 0, 0.6098], ["Ga", "4i", 0.3596, 0, 0.4559], ["Ga", "4i", 0.386, 0, 0.9225], ["Ga", "4i", 0.4745, 0, 0.7638]], "relaxed_in": "r²SCAN", "starting_structure": "a calculated one from the Alexandria database"}, "values": {"sites": {"Mg1": {"Vzz_1e21_V_per_m2": 0.68, "asymmetry": 0.57, "isotope": "25Mg", "quadrupole_coupling_size_MHz": 3.26, "highest_NQR_line_MHz": 0.926}, "Mg2": {"Vzz_1e21_V_per_m2": -0.75, "asymmetry": 0.1, "isotope": "25Mg", "quadrupole_coupling_size_MHz": 3.63, "highest_NQR_line_MHz": 1.09}, "Mg3": {"Vzz_1e21_V_per_m2": 0.5, "asymmetry": 0.91, "isotope": "25Mg", "quadrupole_coupling_size_MHz": 2.4, "highest_NQR_line_MHz": 0.644}, "Cu": {"Vzz_1e21_V_per_m2": 2.51, "asymmetry": 0.47, "Vzz_axis": "towards a neighbouring Ga", "isotope": "63Cu", "quadrupole_coupling_size_MHz": 13.4, "highest_NQR_line_MHz": 6.93}, "Ga1": {"Vzz_1e21_V_per_m2": 5.43, "asymmetry": 0.94, "isotope": "69Ga", "quadrupole_coupling_size_MHz": 22.5, "highest_NQR_line_MHz": 12.8}, "Ga2": {"Vzz_1e21_V_per_m2": 3.36, "asymmetry": 0.41, "isotope": "69Ga", "quadrupole_coupling_size_MHz": 13.9, "highest_NQR_line_MHz": 7.15}, "Ga3": {"Vzz_1e21_V_per_m2": 3.85, "asymmetry": 0.77, "isotope": "69Ga", "quadrupole_coupling_size_MHz": 15.9, "highest_NQR_line_MHz": 8.72}}}, "ground_state": {"method": "r²SCAN", "program": "dft", "energy_above_hull_meV_per_atom": 30, "magnetic_order": "none"}, "notes_on_the_results": {"notes": ["By Löwdin's projections, Cu's d orbitals hold 9.74 electrons, and dxy + dx²−y² − (dxz + dyz)/2 − dz² is −0.02, with z along the axis of Vzz. These counts move charge from anions to cations, so they compare only between sites with like neighbours, and to about 0.03 electron. A positive imbalance makes Vzz more positive, but uneven p orbitals, which aren't counted, often outweigh it.", "At Mg1, Mg2, Mg3, Ga1, Ga2 and Ga3, a coarser mesh of k-points may change the gradient by up to a quarter, or by 0.04 × 10²¹ V/m² where it is small.", "Where the asymmetry is near 1, Vzz's sign and axis say little."]}, "run_times": {"this_property": ["r²SCAN single point with electric field gradients, 2 runs (14 atoms): 19 s (400 k-points) and 32 s (864 k-points) on 16 vCPUs (AMD EPYC).", "r²SCAN single point (14 atoms, 400 k-points): 29 s on 16 vCPUs (AMD EPYC).", "Together these used 21 vCPU-minutes."]}}